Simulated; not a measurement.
{"series": "Ions by the loss of OSiH3 from Al(OSiH3)X2, in the gas", "what_changes": "the ligand X", "about": "These values are gathered from the members' own records, and the series may have further members that aren't given here. A pair of members is compared in the methods that have both. The methods disagree on it if two put it in opposite orders, each by more than any stated margin, and it's otherwise too close to tell if one is within that margin. Signs are counted likewise. A percentage is null where the mean size is within the margin. Agreement between methods doesn't show that they're right.", "quantities": [{"quantity": "the threshold at 0 K of dissociative attachment, with the electron on what is lost, in eV", "methods_and_checks": ["A threshold is the least energy that an electron has to bring for the parts at rest, with no barrier or resonance calculated, and a negative one means that the step gives out energy. Single points in PySCF, in a triple-zeta basis with diffuse functions (quadruple zeta for CCSD(T)), on ωB97X-D3(BJ) structures, with a shared spin–orbit shift and, unless the value is vertical, zero-point energy. A member may never have been made. Each ion has the lowest form that any start reached. Other isomers weren't searched for, and may lie lower. Thresholds of attachment aren't checked against measurements."], "members": [{"member": "e⁻ + AlH2(OSiH3) → AlH2 + SiH3O⁻ (X = H)", "ωB97M-V": 2.68, "PBE0-D3(BJ)": 2.48, "r²SCAN-D4": 2.46, "B2GP-PLYP-D3(BJ)": 2.68, "CCSD(T)": 2.66}, {"member": "e⁻ + AlMe2(OSiH3) → AlMe2 + SiH3O⁻ (X = Me)", "ωB97M-V": 2.78, "PBE0-D3(BJ)": 2.58, "r²SCAN-D4": 2.56, "B2GP-PLYP-D3(BJ)": 2.76, "CCSD(T)": 2.74}, {"member": "e⁻ + AlCl2(OSiH3) → AlCl2 + SiH3O⁻ (X = Cl)", "ωB97M-V": 2.54, "PBE0-D3(BJ)": 2.36, "r²SCAN-D4": 2.33, "B2GP-PLYP-D3(BJ)": 2.55, "CCSD(T)": 2.55}], "agreement": {"margin": 0.05, "all methods": {"on_each_member's_sign": {"agree": 3, "disagree": 0}, "on_each_pair's_order": {"agree": 3, "disagree": 0}}, "PBE0-D3(BJ) against ωB97M-V": {"on_each_member's_sign": {"agree": 3, "disagree": 0}, "on_each_pair's_order": {"agree": 3, "disagree": 0}, "mean_difference": -0.193, "mean_absolute_difference_as_percent_of_the_mean_size": 7.3, "mean_absolute_difference_in_changes_between_members_as_percent_of_their_mean_size": 8.3}, "r²SCAN-D4 against ωB97M-V": {"on_each_member's_sign": {"agree": 3, "disagree": 0}, "on_each_pair's_order": {"agree": 3, "disagree": 0}, "mean_difference": -0.217, "mean_absolute_difference_as_percent_of_the_mean_size": 8.1, "mean_absolute_difference_in_changes_between_members_as_percent_of_their_mean_size": 4.2}, "B2GP-PLYP-D3(BJ) against ωB97M-V": {"on_each_member's_sign": {"agree": 3, "disagree": 0}, "on_each_pair's_order": {"agree": 3, "disagree": 0}, "mean_difference": -0.00333, "mean_absolute_difference_as_percent_of_the_mean_size": 0.4, "mean_absolute_difference_in_changes_between_members_as_percent_of_their_mean_size": 12.5}, "CCSD(T) against ωB97M-V": {"on_each_member's_sign": {"agree": 3, "disagree": 0}, "on_each_pair's_order": {"agree": 3, "disagree": 0}, "mean_difference": -0.0167, "mean_absolute_difference_as_percent_of_the_mean_size": 0.9, "mean_absolute_difference_in_changes_between_members_as_percent_of_their_mean_size": 20.8}}}, {"quantity": "the threshold at 0 K of dissociative ionisation, in eV", "methods_and_checks": ["A threshold is the least energy that an electron has to bring for the parts at rest, with no barrier or resonance calculated, and a negative one means that the step gives out energy. Single points in PySCF, in a triple-zeta basis with diffuse functions (quadruple zeta for CCSD(T)), on ωB97X-D3(BJ) structures, with a shared spin–orbit shift and, unless the value is vertical, zero-point energy. A member may never have been made. Each ion has the lowest form that any start reached. Other isomers weren't searched for, and may lie lower. The check that follows covers only the members that are marked as within it. On 16 measured thresholds of dissociative ionisation (of halomethanes, three hydrides and three carbonyls), ωB97M-V is off by a mean of 0.25 eV (2.1%), which passes the limit of 3% that was set beforehand, as do its trends."], "members": [{"member": "e⁻ + AlH2(OSiH3) → AlH2⁺ + SiH3O + 2 e⁻ (X = H)", "ωB97M-V": 12.81, "PBE0-D3(BJ)": 12.75, "r²SCAN-D4": 12.83, "B2GP-PLYP-D3(BJ)": 12.94, "CCSD(T)": 13.02}, {"member": "e⁻ + AlMe2(OSiH3) → AlMe2⁺ + SiH3O + 2 e⁻ (X = Me)", "ωB97M-V": 11.94, "PBE0-D3(BJ)": 11.83, "r²SCAN-D4": 11.9, "B2GP-PLYP-D3(BJ)": 12.06, "CCSD(T)": 12.18}, {"member": "e⁻ + AlCl2(OSiH3) → AlCl2⁺ + SiH3O + 2 e⁻ (X = Cl)", "ωB97M-V": 13.44, "PBE0-D3(BJ)": 13.35, "r²SCAN-D4": 13.37, "B2GP-PLYP-D3(BJ)": 13.57, "CCSD(T)": 13.64}], "agreement": {"margin": 0.05, "all methods": {"on_each_member's_sign": {"agree": 3, "disagree": 0}, "on_each_pair's_order": {"agree": 3, "disagree": 0}}, "PBE0-D3(BJ) against ωB97M-V": {"on_each_member's_sign": {"agree": 3, "disagree": 0}, "on_each_pair's_order": {"agree": 3, "disagree": 0}, "mean_difference": -0.0867, "mean_absolute_difference_as_percent_of_the_mean_size": 0.7, "mean_absolute_difference_in_changes_between_members_as_percent_of_their_mean_size": 3.3}, "r²SCAN-D4 against ωB97M-V": {"on_each_member's_sign": {"agree": 3, "disagree": 0}, "on_each_pair's_order": {"agree": 3, "disagree": 0}, "mean_difference": -0.03, "mean_absolute_difference_as_percent_of_the_mean_size": 0.3, "mean_absolute_difference_in_changes_between_members_as_percent_of_their_mean_size": 6.0}, "B2GP-PLYP-D3(BJ) against ωB97M-V": {"on_each_member's_sign": {"agree": 3, "disagree": 0}, "on_each_pair's_order": {"agree": 3, "disagree": 0}, "mean_difference": 0.127, "mean_absolute_difference_as_percent_of_the_mean_size": 1.0, "mean_absolute_difference_in_changes_between_members_as_percent_of_their_mean_size": 0.7}, "CCSD(T) against ωB97M-V": {"on_each_member's_sign": {"agree": 3, "disagree": 0}, "on_each_pair's_order": {"agree": 3, "disagree": 0}, "mean_difference": 0.217, "mean_absolute_difference_as_percent_of_the_mean_size": 1.7, "mean_absolute_difference_in_changes_between_members_as_percent_of_their_mean_size": 2.7}}}, {"quantity": "the threshold at 0 K of dissociative attachment, with the electron on what remains, in eV", "methods_and_checks": ["A threshold is the least energy that an electron has to bring for the parts at rest, with no barrier or resonance calculated, and a negative one means that the step gives out energy. Single points in PySCF, in a triple-zeta basis with diffuse functions (quadruple zeta for CCSD(T)), on ωB97X-D3(BJ) structures, with a shared spin–orbit shift and, unless the value is vertical, zero-point energy. A member may never have been made. Each ion has the lowest form that any start reached. Other isomers weren't searched for, and may lie lower. Thresholds of attachment aren't checked against measurements."], "members": [{"member": "e⁻ + AlH2(OSiH3) → AlH2⁻ + SiH3O (X = H)", "ωB97M-V": 4.74, "PBE0-D3(BJ)": 4.54, "r²SCAN-D4": 4.61, "B2GP-PLYP-D3(BJ)": 4.96, "CCSD(T)": 4.81}, {"member": "e⁻ + AlMe2(OSiH3) → AlMe2⁻ + SiH3O (X = Me)", "ωB97M-V": 5.02, "PBE0-D3(BJ)": 4.86, "r²SCAN-D4": 4.92, "B2GP-PLYP-D3(BJ)": 5.16, "CCSD(T)": 5.03}, {"member": "e⁻ + AlCl2(OSiH3) → AlCl2⁻ + SiH3O (X = Cl)", "ωB97M-V": 3.28, "PBE0-D3(BJ)": 3.19, "r²SCAN-D4": 3.33, "B2GP-PLYP-D3(BJ)": 3.51, "CCSD(T)": 3.47}], "agreement": {"margin": 0.05, "all methods": {"on_each_member's_sign": {"agree": 3, "disagree": 0}, "on_each_pair's_order": {"agree": 3, "disagree": 0}}, "PBE0-D3(BJ) against ωB97M-V": {"on_each_member's_sign": {"agree": 3, "disagree": 0}, "on_each_pair's_order": {"agree": 3, "disagree": 0}, "mean_difference": -0.15, "mean_absolute_difference_as_percent_of_the_mean_size": 3.5, "mean_absolute_difference_in_changes_between_members_as_percent_of_their_mean_size": 6.3}, "r²SCAN-D4 against ωB97M-V": {"on_each_member's_sign": {"agree": 3, "disagree": 0}, "on_each_pair's_order": {"agree": 3, "disagree": 0}, "mean_difference": -0.06, "mean_absolute_difference_as_percent_of_the_mean_size": 2.1, "mean_absolute_difference_in_changes_between_members_as_percent_of_their_mean_size": 10.3}, "B2GP-PLYP-D3(BJ) against ωB97M-V": {"on_each_member's_sign": {"agree": 3, "disagree": 0}, "on_each_pair's_order": {"agree": 3, "disagree": 0}, "mean_difference": 0.197, "mean_absolute_difference_as_percent_of_the_mean_size": 4.5, "mean_absolute_difference_in_changes_between_members_as_percent_of_their_mean_size": 5.2}, "CCSD(T) against ωB97M-V": {"on_each_member's_sign": {"agree": 3, "disagree": 0}, "on_each_pair's_order": {"agree": 3, "disagree": 0}, "mean_difference": 0.09, "mean_absolute_difference_as_percent_of_the_mean_size": 2.1, "mean_absolute_difference_in_changes_between_members_as_percent_of_their_mean_size": 10.3}}}]}